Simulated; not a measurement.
{"formula": "Ca8LaPt6", "space_group": "R-3", "property": "electric field gradients and quadrupole couplings", "method": {"name": "r²SCAN", "program": "dft", "known_error": "These runs use's own PAW data, which differ from the ground state's."}, "notes": ["The gradients are for atoms at rest. Vzz is the tensor's principal value of largest size. A coupling is the size of eQVzz/h, for the isotope's tabulated quadrupole moment Q (Stone, IAEA, INDC(NDS)-0833, 2021). A site's number counts its element's sites in the structure's order.", "Spin–orbit coupling is left out, which can move the gradients at and beside Pt. In our tests it moved some heavy elements' by next to nothing, and Bi's in Bi₂Se₃ by over half.", "We haven't compared a gradient at Pt with measurement, so the known error doesn't cover it."], "caution": "Some of these results are doubtful; see the notes after them.", "values": {"sites": {"Ca1": {"Vzz_1e21_V_per_m2": 3.3, "asymmetry": 0.0, "isotope": "43Ca", "quadrupole_coupling_size_MHz": 3.26, "highest_NQR_line_MHz": 0.698}, "Ca2": {"Vzz_1e21_V_per_m2": -1.79, "asymmetry": 0.24, "isotope": "43Ca", "quadrupole_coupling_size_MHz": 1.76, "highest_NQR_line_MHz": 0.375}, "La": {"Vzz_1e21_V_per_m2": 5.82, "asymmetry": 0.0, "isotope": "139La", "quadrupole_coupling_size_MHz": 29.0, "highest_NQR_line_MHz": 6.22}, "Pt": {"Vzz_1e21_V_per_m2": 14.0, "asymmetry": 0.38, "Vzz_axis": "along its bonds to Ca and La"}}}, "structure": {"cell": {"a": 8.509, "c": 18.308}, "sites": [["Ca", "6c", 0, 0, 0.3387], ["Ca", "18f", 0.01, 0.3219, 0.2209], ["La", "3a", 0, 0, 0], ["Pt", "18f", 0.0021, 0.3272, 0.0552]], "relaxed_in": "r²SCAN", "starting_structure": "a calculated one from the Alexandria database"}, "ground_state": {"method": "r²SCAN", "program": "dft", "energy_above_hull_meV_per_atom": 35, "magnetic_order": "none"}, "notes_on_the_results": {"notes": ["By Löwdin's projections in the DFT code, Pt's d orbitals hold 9.19 electrons, and dxy + dx²−y² − (dxz + dyz)/2 − dz² is +0.05, with z along the axis of Vzz. These counts move charge from anions to cations, so they compare only between sites with like neighbours, and to about 0.03 electron. A positive imbalance makes Vzz more positive, but uneven p orbitals, which aren't counted, often outweigh it.", "The gradient at Pt is what is left of large parts that cancel.", "At Ca1, Ca2 and La, a coarser mesh of k-points may change the gradient by up to a quarter, or by 0.04 × 10²¹ V/m² where it is small."]}, "run_times": {"this_property": ["r²SCAN single point with electric field gradients (15 atoms, 8×8×8 k-mesh): 3.9 min on 4 vCPUs (Intel Xeon).", "r²SCAN single point with electric field gradients on a coarser k-mesh as a check (15 atoms, 324 k-points): 2.4 min on 4 vCPUs (Intel Xeon).", "r²SCAN single point (15 atoms, 324 k-points): 27 s on 16 vCPUs (AMD EPYC).", "Together these used 32 vCPU-minutes."]}}